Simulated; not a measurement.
{"formula": "ZnIn2S4", "space_group": "R3m", "property": "orbital make-up of the electronic states", "method": {"name": "r²SCAN+rVV10, with Löwdin's projections of the states", "program": "our DFT code", "known_error": "In our tests on 61 crystals, our DFT code and VASP agreed within 0.05 eV on a centre and 1 point on a share nine times in ten, but another choice of orbitals often changes a share by 10 to 60% of itself, and typically moves a centre by 0.1 eV, or by 0.3 for an early metal's d and 0.7 for a metal's p."}, "notes": ["Our DFT code projects the states on free atoms' orbitals, made orthogonal by Löwdin's method, and our own script averages over energy, so counts and shares are approximate.", "A shell's centre is the mean energy of the middle 80% of its filled states, over all its element's atoms, and its marks are the means around their 10% and 90% points. Its count includes its share of the bonds, so a formally empty shell has one too.", "In our tests against measurement (in arXiv:1505.05245 and arXiv:2007.11150), r²SCAN put the d states of Zn and Cd 1.6 to 3.2 eV too high.", "Energies are from the valence-band top, and states are counted down to −17 eV. A shell may have gaps between its marks, so its centre is a mean and needn't be a level. Weight in a distant band can pull a mark far out, and the centre too.", "The shares of the highest filled and the lowest empty state are means over any states that are degenerate with them. Those within 0.3 eV can differ, since a flatter band nearby can outweigh that state.", "The rest of the states lies in shells that aren't named, such as most elements' outer s, or in no orbital, as between the atoms. Most metals' empty p shells aren't projected on, so their neighbours' counts and shares take in part of that weight.", "These states are calculated without spin–orbit coupling, which would split In 5p.", "The remaining notes are on the crystal's structure and ground state.", "A real form can lie above another if it is made at high pressure or temperature. DFT can also misrank two forms, as r²SCAN puts rutile above anatase, and hcp Co above bcc."], "caution": "The crystal's structure or ground state is in some doubt; see the notes after the results.", "values": {"filled_shells": {"Zn 3d": {"electrons_per_atom": 10.0, "centre_eV": -5.88, "lower_mark_eV": -6.2, "upper_mark_eV": -5.1}, "In 5s": {"electrons_per_atom": 0.9, "centre_eV": -7.31, "lower_mark_eV": -14.0, "upper_mark_eV": -4.5}, "In 5p": {"electrons_per_atom": 1.5, "centre_eV": null, "lower_mark_eV": null, "upper_mark_eV": -2.8}, "S 3p": {"electrons_per_atom": 4.8, "centre_eV": -3.16, "lower_mark_eV": -6.1, "upper_mark_eV": -0.9}}, "shares_within_0.3_eV_of_the_valence_band_top_percent": {"S 3p": 86, "Zn 3d": 10, "the rest": 4}, "shares_within_0.3_eV_of_the_conduction_band_bottom_percent": {"In 5s": 44, "S 3p": 32, "In 5p": 2, "the rest": 21}, "shares_of_the_highest_filled_state_percent": {"S 3p": 87, "Zn 3d": 10, "the rest": 3}, "shares_of_the_lowest_empty_state_percent": {"In 5s": 49, "S 3p": 25, "In 5p": 1, "the rest": 25}}, "structure": {"cell": {"a": 3.875, "c": 73.333}, "sites": [["Zn", "3a", 0, 0, 0], ["Zn", "3a", 0, 0, 0.1668], ["In", "3a", 0, 0, 0.2814], ["In", "3a", 0, 0, 0.448], ["In", "3a", 0, 0, 0.5606], ["In", "3a", 0, 0, 0.7272], ["S", "3a", 0, 0, 0.0461], ["S", "3a", 0, 0, 0.1317], ["S", "3a", 0, 0, 0.2129], ["S", "3a", 0, 0, 0.5071], ["S", "3a", 0, 0, 0.5939], ["S", "3a", 0, 0, 0.6737], ["S", "3a", 0, 0, 0.7605], ["S", "3a", 0, 0, 0.9652]], "relaxed_in": "r²SCAN+rVV10", "starting_structure": "a measured one from the Crystallography Open Database"}, "ground_state": {"method": "r²SCAN+rVV10", "program": "our DFT code", "energy_above_hull_meV_per_atom": 78, "magnetic_order": "none"}, "notes_on_the_results": {"notes": ["Part of In 5p lies far down, among the s bands, which pull its lower mark down to −14.0 eV, and can pull its centre too, which comes out at −6.93 eV, so neither is given as a value.", "The remaining notes are on the crystal's structure and ground state.", "The crystal's relaxation moved far from the starting structure.", "The crystal lies 78 meV per atom above another structure of this formula, one from the Materials Project in space group Fd-3m.", "At its size, the gap in r²SCAN+rVV10 is typically 20 to 40% too narrow, by our tests, and can be under half the real one."]}, "run_times": {"this_property": ["Our DFT code, r²SCAN+rVV10 single point with density of states (14 atoms, 9×9×9 k-mesh, 17×17×17 k-mesh for the density of states): 2.0 min on 16 vCPUs (AMD EPYC)."]}}